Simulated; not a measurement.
{"formula": "Mn3O4", "space_group": "I4_1/amd", "property": "how the gap and the moments change with volume and pressure", "method": {"name": "a calculation under pressure, starting from the crystal as relaxed in BEEF-vdW", "program": "VASP 6.6.1", "run_in": "BEEF-vdW", "as_run": ["VASP calculated the response to pressure, in BEEF-vdW."], "in_general": "The crystal is held at 2% less and more volume, or 1% if its gap is narrow, with its shape and atoms relaxed, in the ground state's own method and magnetic order. The gap is that method's own, and not a hybrid's. No slope counts where the two sides differ widely, as when another band edge or spin state takes over. Our DFT code or VASP gives each cell's forces, stress, moments and levels. Our DFT code relaxes the atoms, and our own scripts do so for VASP, whose stress they correct for its cutoff. They also choose the cells and take differences."}, "values": {"gap's_slope_with_the_logarithm_of_the_volume_in_eV": 2.98, "gap's_slope_with_pressure_in_meV_per_GPa": -28.5, "least_direct_gap's_slope_with_the_logarithm_of_the_volume_in_eV": 3.07, "growth_of_the_moments_for_1%_more_volume_in_%": 0.21, "bulk_modulus_under_hydrostatic_pressure_in_GPa": 105}, "structure": {"origin_choice": 2, "cell": {"a": 5.795, "c": 9.716}, "sites": [["Mn", "4a", 0, 0.75, 0.125], ["Mn", "8d", 0, 0, 0.5], ["O", "16h", 0, 0.0269, 0.2548]], "relaxed_in": "BEEF-vdW", "starting_structure": "a measured one from the Crystallography Open Database"}, "notes_on_the_results": {"notes": ["VASP calculated the response to pressure, in BEEF-vdW.", "Under pressure: with 2% less and more volume (steps of 0.02 in ln V), and the shape and atoms relaxed, in the same magnetic order, the pressure changes by +2.24 and −1.95 GPa, which is a bulk modulus of 105 GPa. Each 1% of volume changes a by 0.18% and c by 0.65%.", "The BEEF-vdW gap changes by −61 meV when squeezed and by +58 meV when stretched, so dE/d ln V is 2.98 eV and dE/dP is −28.5 meV per GPa.", "The least direct gap changes by −63 meV when squeezed and by +60 meV when stretched, so its dE/d ln V is 3.07 eV and its dE/dP is −29.3 meV per GPa.", "The integral of the spin density's size, which is 1.77 μB per atom, changes by −0.44% when squeezed and by +0.40% when stretched, so d ln m/d ln V is 0.21."]}, "run_times": {"this_calculation": ["The learned potential PET-OMat, finite-difference Hessian to precondition DFT's relaxation, 8 runs (14 atoms): 9 to 10 s each on 4 vCPUs (Intel Xeon), summing to 75 s.", "VASP, BEEF-vdW relaxation in a fixed cell, 8 runs (14 atoms, 245 k-points, spin-polarised): from 8.4 min (2 steps) to 16 min (3 steps) on 16 vCPUs, summing to 95 min.", "VASP, BEEF-vdW single point with band energies, 3 runs (14 atoms, 245 k-points, bands at 78 k-points, spin-polarised): 12 to 15 min each on 16 vCPUs, summing to 41 min.", "Together these used 36 vCPU-hours."]}}